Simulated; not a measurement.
{"formula": "VPd6Sb", "space_group": "P4/mmm", "property": "altermagnetism and spin splitting", "method": {"name": "r²SCAN", "program": "dft", "known_error": "Its classing of a given order agreed with a second analysis for all 137 antiferromagnets in our tests, so it is as sure as the calculated order and structure."}, "notes": ["In the calculated order, spins are opposed in all of the V–V pairs at 3.95 Å and in none at 5.59 Å. The real crystal's pattern can be another.", "The values leave out spin–orbit coupling.", "The remaining notes are on the crystal's structure and ground state.", "r²SCAN can give a metal moments that are too large, or that the real one lacks, and can choose the wrong order."], "structure": {"cell": {"a": 3.954, "c": 7.893}, "sites": [["V", "1a", 0, 0, 0], ["Pd", "1c", 0.5, 0.5, 0], ["Pd", "1d", 0.5, 0.5, 0.5], ["Pd", "4i", 0, 0.5, 0.24], ["Sb", "1b", 0, 0, 0.5]], "relaxed_in": "r²SCAN", "starting_structure": "a calculated one from the Alexandria database"}, "values": {"is_altermagnet": false, "largest_spin_moment_within_a_sphere_μB": 1.89}, "ground_state": {"method": "r²SCAN", "program": "dft", "energy_above_hull_meV_per_atom": 27, "magnetic_order": "antiferromagnetic"}, "notes_on_the_results": {"notes": ["It isn't an altermagnet, since a translation takes one spin's atoms to the other's, which makes the two spins' bands the same at every k-point. None of the orders that were searched is one."]}}